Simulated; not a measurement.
{"formula": "Mg5Rh4Ag", "space_group": "P4/mmm", "property": "relaxed structure and formation energy", "method": {"name": "r²SCAN", "program": "dft", "known_error": "On alloys and other crystals with few anions or none in our tests, it missed measured formation enthalpies by 0.05 eV per atom and volumes by 1.5% on average. Its competing phases and elements may have used any of our builds. Put on one zero, their energies agreed within 0.13 meV per atom in nine of ten, but about one magnetic run in fifty ended in another state."}, "notes": ["A learned potential took the relaxation's first steps, and DFT finished it. No distortion of lower symmetry was looked for, except any that an order of spins or orbitals brings, so the crystal may be unstable against one.", "The hull is built from a list of measured and predicted phases of these elements, in the same method. Most of those were relaxed by a learned potential and then loosely by DFT, which in a few left the potential's cell as it was.", "In our tests the cohesive energies of 22 transition metals missed by 0.4 eV per atom on average, and a compound carries its elements' errors in proportion.", "The states at the Fermi level are averaged over about 0.1 eV.", "A label such as Mg1 counts that element's sites, in the structure's order.", "The formation energy is relative to hcp Mg, fcc Rh and fcc Ag.", "Our list of phases has no other structure of this formula, so none was compared."], "values": {"formation_energy_eV_per_atom": -0.438, "energy_above_hull_meV_per_atom": 15, "cohesive_energy_eV_per_atom": 3.76, "band_gap_eV": 0.0, "states_at_fermi_level_per_eV_per_atom": 0.38, "unenhanced_sommerfeld_coefficient_mJ_per_K2_per_mol_of_atoms": 0.89, "density_g_per_cm3": 6.94, "volume_Å3_per_atom": 15.34, "magnetic_order": "none", "dimensions_of_bonding": 3, "is_polar": false, "nearest_neighbours_Å": {"Mg–Rh": 2.63, "Mg–Ag": 2.85}, "neighbours": {"Mg1": "8 Rh at 2.69 Å and 6 Mg (2 at 3.02 and 4 at 3.14 Å)", "Mg2": "8 Rh (4 at 2.68 and 4 at 2.71 Å) and 6 Mg (1 at 2.97, 1 at 3.02 and 4 at 3.14 Å)", "Mg3": "4 Rh at 2.63 Å, 4 Ag at 2.85 Å and 5 Mg (1 at 2.97 and 4 at 3.14 Å)", "Rh1": "8 Mg (4 at 2.68 and 4 at 2.69 Å) and 6 Rh (1 at 3.03, 1 at 3.06 and 4 at 3.14 Å)", "Rh2": "8 Mg (4 at 2.63 and 4 at 2.71 Å), 5 Rh (1 at 3.06 and 4 at 3.14 Å) and 1 Ag at 3.20 Å", "Ag": "8 Mg at 2.85 Å, 4 Ag at 3.14 Å and 2 Rh at 3.20 Å"}, "lowest_mixture_of_other_formulas": [{"formula": "Mg6Rh5Ag", "space_group": "Cmmm", "share_of_atoms": 0.8, "formation_energy_eV_per_atom": -0.457, "structure_is_from": "Alexandria"}, {"formula": "Mg3Rh2Ag", "space_group": "Cmmm", "share_of_atoms": 0.2, "formation_energy_eV_per_atom": -0.437, "structure_is_from": "Alexandria"}], "energy_above_that_mixture_meV_per_atom": 15}, "structure": {"cell": {"a": 3.14, "c": 15.557}, "sites": [["Mg", "1a", 0, 0, 0], ["Mg", "2g", 0, 0, 0.1942], ["Mg", "2g", 0, 0, 0.3849], ["Rh", "2h", 0.5, 0.5, 0.0974], ["Rh", "2h", 0.5, 0.5, 0.2941], ["Ag", "1d", 0.5, 0.5, 0.5]], "relaxed_in": "r²SCAN", "before_relaxation": {"source": "a calculated one from the Alexandria database", "space_group": "P4/mmm", "cell": {"a": 3.175, "c": 15.659}, "sites": [["Mg", "1a", 0, 0, 0], ["Mg", "2g", 0, 0, 0.194], ["Mg", "2g", 0, 0, 0.3844], ["Rh", "2h", 0.5, 0.5, 0.0974], ["Rh", "2h", 0.5, 0.5, 0.2947], ["Ag", "1d", 0.5, 0.5, 0.5]]}}, "notes_on_the_results": {"notes": ["The relaxed crystal is itself among the listed phases, one from Alexandria.", "No lower state came from starting with parallel or opposed spins."]}, "run_times": {"relaxation_and_ground_state": ["The learned potential PET-MAD, first guess at the structure, which DFT may not use (10 atoms): 18 s on 4 vCPUs (Intel Xeon).", "r²SCAN single point, 7 runs (10 atoms): from 11 s (50 k-points, spin-polarised) to 19 s (576 k-points) on 4 vCPUs (AMD EPYC), summing to 1.8 min.", "r²SCAN single point, 4 runs (20 atoms, 128 k-points, spin-polarised, light settings): 11 to 20 s each on 16 vCPUs (AMD EPYC), summing to 56 s.", "r²SCAN relaxation, 2 runs (10 atoms): 10 s (288 k-points, 6 steps) and 11 s (576 k-points, 4 steps) on 16 vCPUs (AMD EPYC).", "r²SCAN single point with band energies (10 atoms, 324 k-points, bands at 162 k-points): 9 s on 16 vCPUs (AMD EPYC).", "Together these used 31 vCPU-minutes."]}}